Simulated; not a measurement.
{"formula": "HfNi6Ge4", "space_group": "P-6m2", "property": "relaxed structure and formation energy", "method": {"name": "r²SCAN", "program": "dft", "known_error": "On alloys and other crystals with few anions or none in our tests, it missed measured formation enthalpies by 0.05 eV per atom and volumes by 1.5% on average. Its competing phases and elements may have used any of our builds. Put on one zero, their energies agreed within 0.13 meV per atom in nine of ten, but about one magnetic run in fifty ended in another state."}, "notes": ["A learned potential took the relaxation's first steps, and DFT finished it. No distortion of lower symmetry was looked for, except any that an order of spins or orbitals brings, so the crystal may be unstable against one.", "The values with spin–orbit coupling rest on a further run, with no atom moved. All the others leave it out.", "The hull is built from a list of measured and predicted phases of these elements, in the same method. Most of those were relaxed by a learned potential and then loosely by DFT, which in a few left the potential's cell as it was.", "In our tests the cohesive energies of 22 transition metals missed by 0.4 eV per atom on average, and a compound carries its elements' errors in proportion.", "The states at the Fermi level are averaged over about 0.1 eV.", "A label such as Ni1 counts that element's sites, in the structure's order.", "The formation energy is relative to hcp Hf, ferromagnetic fcc Ni and diamond Ge.", "Our list of phases has no other structure of this formula, so none was compared."], "structure": {"cell": {"a": 6.747, "c": 3.617}, "sites": [["Hf", "1a", 0, 0, 0], ["Ni", "3j", 0.5358, 0.4642, 0], ["Ni", "3k", 0.2016, 0.7984, 0.5], ["Ge", "1c", "1/3", "2/3", 0], ["Ge", "3k", 0.8118, 0.1882, 0.5]], "relaxed_in": "r²SCAN", "before_relaxation": {"source": "a calculated one from the Alexandria database", "space_group": "P-6m2", "cell": {"a": 6.812, "c": 3.658}, "sites": [["Hf", "1a", 0, 0, 0], ["Ni", "3j", 0.536, 0.464, 0], ["Ni", "3k", 0.2016, 0.7984, 0.5], ["Ge", "1c", "1/3", "2/3", 0], ["Ge", "3k", 0.8118, 0.1882, 0.5]]}}, "values": {"formation_energy_eV_per_atom": -0.382, "energy_above_hull_meV_per_atom": 33, "cohesive_energy_eV_per_atom": 4.91, "band_gap_eV": 0.0, "states_at_fermi_level_per_eV_per_atom": 0.63, "unenhanced_sommerfeld_coefficient_mJ_per_K2_per_mol_of_atoms": 1.49, "density_g_per_cm3": 9.56, "volume_Å3_per_atom": 12.96, "magnetic_order": "none", "formation_energy_with_spin_orbit_eV_per_atom": -0.381, "band_gap_with_spin_orbit_eV": 0.0, "states_at_fermi_level_with_spin_orbit_per_eV_per_atom": 0.63, "dimensions_of_bonding": 3, "is_polar": false, "nearest_neighbours_Å": {"Ni–Ge": 2.28, "Hf–Ge": 2.85}, "neighbours": {"Hf": "6 Ge at 2.85 Å, 6 Ni at 2.97 Å and 2 Hf at 3.62 Å [6 more Ni at 3.40 Å]", "Ni1": "5 Ge (1 at 2.37 and 4 at 2.43 Å) and 6 Ni (2 at 2.65 and 4 at 2.76 Å)", "Ni2": "4 Ge (2 at 2.28 and 2 at 2.38 Å), 6 Ni (2 at 2.67 and 4 at 2.76 Å) and 2 Hf at 2.97 Å [distorted cuboctahedron]", "Ge1": "9 Ni (3 at 2.37 and 6 at 2.38 Å) [tricapped trigonal prism]", "Ge2": "6 Ni (2 at 2.28 and 4 at 2.43 Å) and 2 Hf at 2.85 Å"}, "shortest_distances_of_other_pairs_Å": {"Ge–Ge": 2.94}, "lowest_mixture_of_other_formulas": [{"formula": "Ni5Ge3", "space_group": "C2/c", "share_of_atoms": 0.727, "formation_energy_eV_per_atom": -0.27, "structure_is_from": "the Materials Project"}, {"formula": "HfNiGe", "space_group": "F-43m", "share_of_atoms": 0.273, "formation_energy_eV_per_atom": -0.802, "structure_is_by_analogy": true}], "energy_above_that_mixture_meV_per_atom": 33}, "notes_on_the_results": {"notes": ["The relaxed crystal is itself among the listed phases, one from Alexandria.", "No lower state came from starting with parallel or opposed spins."]}, "run_times": {"relaxation_and_ground_state": ["The learned potential PET-OMat, first guess at the structure, which DFT may not use (11 atoms): 10 s on 4 vCPUs (Intel Xeon).", "r²SCAN single point, 10 runs (11 atoms): from 11 s (270 k-points, light settings) to 46 s (270 k-points, spin-polarised, light settings) on 4 vCPUs, summing to 4.2 min.", "r²SCAN single point, 2 runs (spin-polarised, light settings): 3 s (11 atoms, 270 k-points) and 4 s (22 atoms, 180 k-points) on one H100 GPU.", "r²SCAN single point (22 atoms, 135 k-points, spin-polarised, light settings): 16 s on 16 vCPUs (AMD EPYC).", "r²SCAN relaxation, 2 runs (11 atoms): 19 s (360 k-points, 5 steps) and 49 s (896 k-points, 4 steps) on 4 vCPUs (AMD EPYC).", "r²SCAN single point with band energies (11 atoms, 396 k-points, bands at 148 k-points): 49 s on 4 vCPUs (Intel Xeon 6975P-C).", "r²SCAN single point with density of states (11 atoms, 200 k-points, 1,600-point k-mesh for the density of states): 23 s on 4 vCPUs (Intel Xeon 6975P-C).", "r²SCAN+SOC single point with density of states (11 atoms, 200 k-points, 1,600-point k-mesh for the density of states): 1.9 min on 4 vCPUs (AMD EPYC).", "Together these used 39 vCPU-minutes and 8 s of an H100."]}}